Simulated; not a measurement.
{"series": "On α-AlF₃(01-12) at its fivefold site, a reagent hands one Cl to one Al atom that has 2 already, and leaves with one of the surface's halogen atoms", "what_changes": "the reagent", "about": "These values are gathered from the members' own records, and the series may have further members that aren't given here. A pair of members is compared in the methods that have both. The methods disagree on it if two put it in opposite orders, each by more than any stated margin, and it's otherwise too close to tell if one is within that margin. Signs are counted likewise. A percentage is null where the mean size is within the margin. Agreement between methods doesn't show that they're right.", "quantities": [{"quantity": "the adsorption energy, in eV", "methods_and_checks": ["A model of a step in thermal atomic layer etching. Materials and reagents are varied systematically, so this pair needn't be a known or workable etch. A star marks what is bound to the surface. Each gas is the one written molecule, though some would condense or form dimers, as those of Al and Ga do strongly. Plane-wave PAW DFT on slabs in the DFT code, with no zero-point terms. A learned potential proposed the structures, r²SCAN+rVV10 converged them, and any other method is a single point on those. This sort missed our check against the temperatures at which chlorosilanes begin to exchange Cl for F on fluoride powders, which tests only an order. Over 14 cases, the path's highest point over the free reagent in r²SCAN+rVV10 put 16 of 22 like pairs (73%) in the measured order, where the mark was 75% and chance gives 50%. No other reagent or sort of surface was tested. Si(CH₃)₄, which doesn't react, lay above SiCl₄ on 5 of the 5 fluorides that have both values, where the mark was 5 of 6. No single step's measured barrier was found. RPBE has no dispersion term, so can put a state that dispersion binds, as it does a large adsorbed molecule, far too high. The methods' agreement is therefore also counted without it. A search with twice the effort and another seed led DFT to a highest saddle or a product over 0.1 eV lower in 8 of 28 repeated cases (by up to 1.19 eV), and to another sort of outcome in 3. On bare oxides alone, it found a lower one in 4 of 7. "], "members": [{"member": "AlCl(CH₃)₂", "note": "F* + AlCl(CH₃)₂ → Cl* + AlF(CH₃)₂. The gas is bound as an adduct, by its Al to the surface's F. Once the gas had left, the ligand moved to another atom. The forms with several ligands are from one search alone. Its starting surface may be metastable. Its own record lists a doubt.", "r²SCAN+rVV10": -2.25, "HSE06-D3(BJ)": -2.16, "rev-vdW-DF2": -1.92, "RPBE": -0.95, "ωB97M-V": -2.19}, {"member": "BCl₃", "note": "F* + BCl₃ → Cl* + BFCl₂. The gas is bound as an adduct, by its B to the surface's F. Once the gas had left, the ligand moved to another atom. The forms with several ligands are from one search alone. Its starting surface may be metastable. Its own record lists a doubt.", "r²SCAN+rVV10": -1.11, "HSE06-D3(BJ)": -1.04, "rev-vdW-DF2": -0.85, "RPBE": 0.13, "ωB97M-V": -1.12}, {"member": "SiCl₄", "note": "F* + SiCl₄ → Cl* + SiFCl₃. The forms with several ligands are from one search alone. Its starting surface may be metastable. Its own record lists a doubt.", "r²SCAN+rVV10": -0.7, "HSE06-D3(BJ)": -0.66, "rev-vdW-DF2": -0.53, "RPBE": 0.37, "ωB97M-V": -0.69}], "agreement": {"margin": 0.03, "all methods but RPBE": {"on_each_member's_sign": {"agree": 3, "disagree": 0}, "on_each_pair's_order": {"agree": 3, "disagree": 0}}, "all methods": {"on_each_member's_sign": {"agree": 1, "disagree": 2}, "on_each_pair's_order": {"agree": 3, "disagree": 0}}, "HSE06-D3(BJ) against r²SCAN+rVV10": {"on_each_member's_sign": {"agree": 3, "disagree": 0}, "on_each_pair's_order": {"agree": 3, "disagree": 0}, "mean_difference": 0.0667, "mean_absolute_difference_as_percent_of_the_mean_size": 4.9, "mean_absolute_difference_in_changes_between_members_as_percent_of_their_mean_size": 3.2}, "rev-vdW-DF2 against r²SCAN+rVV10": {"on_each_member's_sign": {"agree": 3, "disagree": 0}, "on_each_pair's_order": {"agree": 3, "disagree": 0}, "mean_difference": 0.253, "mean_absolute_difference_as_percent_of_the_mean_size": 18.7, "mean_absolute_difference_in_changes_between_members_as_percent_of_their_mean_size": 10.3}, "ωB97M-V against r²SCAN+rVV10": {"on_each_member's_sign": {"agree": 3, "disagree": 0}, "on_each_pair's_order": {"agree": 3, "disagree": 0}, "mean_difference": 0.02, "mean_absolute_difference_as_percent_of_the_mean_size": 2.0, "mean_absolute_difference_in_changes_between_members_as_percent_of_their_mean_size": 4.5}, "RPBE against r²SCAN+rVV10": {"on_each_member's_sign": {"agree": 1, "disagree": 2}, "on_each_pair's_order": {"agree": 3, "disagree": 0}, "mean_difference": 1.2, "mean_absolute_difference_as_percent_of_the_mean_size": 88.9, "mean_absolute_difference_in_changes_between_members_as_percent_of_their_mean_size": 14.8}}}]}